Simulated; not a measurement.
{"formula": "Pd6Si5", "space_group": "P2_1/m", "property": "vacancy", "of": {"defect": "Si vacancy", "site": ["Si", "2e", 0.0569, 0.25, 0.4373], "charge": 0}, "method": {"name": "r²SCAN supercell, relaxed in a fixed cell", "program": "dft", "known_error": "In 25 pure metals the vacancy's energy was 0.3 eV from the measured one on average and up to 1.1 eV off; no alloy or metallic compound was checked, and of magnetic compounds only two oxides, whose O vacancies were 0.3 and 0.9 eV too high."}, "notes": ["It is in a supercell of 88 atoms that repeats every 9.2 Å.", "An element's sites are numbered in the order in which the structure lists them."], "caution": "Some of these results are doubtful; see the notes after them.", "values": {"formation_energy_with_its_atom_put_in_its_element_eV": 0.84, "the_same_with_no_atom_moved_eV": 1.34, "element_as": "Si (space group Fd-3m)", "change_of_net_moment_muB": 0.0}, "structure": {"cell": {"a": 6.273, "b": 3.379, "c": 15.561, "beta": 93.54}, "sites": [["Pd", "2e", 0.0157, 0.25, 0.0726], ["Pd", "2e", 0.3549, 0.25, 0.948], ["Pd", "2e", 0.5117, 0.25, 0.7802], ["Pd", "2e", 0.6909, 0.25, 0.4967], ["Pd", "2e", 0.7839, 0.25, 0.3211], ["Pd", "2e", 0.8384, 0.25, 0.6708], ["Si", "2e", 0.0569, 0.25, 0.4373], ["Si", "2e", 0.1747, 0.25, 0.2169], ["Si", "2e", 0.4497, 0.25, 0.62], ["Si", "2e", 0.7221, 0.25, 0.9275], ["Si", "2e", 0.735, 0.25, 0.1662]], "relaxed_in": "r²SCAN", "starting_structure": "a guess, made by putting other elements into another crystal's structure, and relaxing or resizing it with learned potentials"}, "ground_state": {"method": "r²SCAN", "program": "dft", "energy_above_hull_meV_per_atom": 26, "magnetic_order": "none"}, "notes_on_the_results": {"notes": ["Of the sites that DFT relaxed, the cheapest is Si1.", "Relaxing moves the nearest atoms: 6 Pd by between 0.06 Å inwards and 0.14 Å outwards; 2 Si by 0.17 Å inwards.", "The vacancy is set against the supercell relaxed without it, which lies 0.03 eV under the undistorted crystal. A learned potential (PET-OMat) gave DFT its first guesses, and found no other low minimum by pushing the atoms around this vacancy. Also relaxed: Si2 from a pushed guess, 0.19 eV higher (its largest move is Pd's 1.98 Å and its shortest new contact is Si–Si at 2.77 Å); Si2 from its first guess, 0.35 eV higher (its largest move is Si's 0.17 Å); Si5 from a pushed guess, 0.51 eV higher (its largest move is Si's 0.33 Å); Si5 from its first guess, 0.56 eV higher; Si4, 0.70 eV higher. That comparison is only on the relaxation's coarser k-points. A further site was relaxed only with that potential, which can't rule out Si3.", "The crystal lies above a mixture that has elemental Si, so Si's chemical potential in it may be above the element's, which would raise the energy by as much."]}, "run_times": {"this_property": ["The learned potential PET-OMat, relaxations of a supercell with a vacancy (87 atoms, 5 defect positions): 2.0 min on 16 vCPUs (AMD EPYC).", "r²SCAN relaxation in a fixed cell, 7 runs (16 k-points): from 57 s to 99 s (both of those: 87 atoms, 5 steps) on 16 vCPUs (AMD EPYC), summing to 9.3 min.", "r²SCAN single point, 19 runs: from 32 s (22 atoms, 480 k-points) to 4.8 min (87 atoms, 120 k-points) on 16 vCPUs (AMD EPYC), summing to 34 min.", "r²SCAN single point (22 atoms, 64 k-points): 22 s on 4 vCPUs (AMD EPYC).", "Together these used 12 vCPU-hours.", "Its runs, timed or not, include those on the perfect crystal, but not any shared ones behind its element's energy."]}}